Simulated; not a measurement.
{"material": "amorphous SiO₂/largely crystalline HfO₂ with an oxide layer of Ag, at 10.9×10¹⁴ cations/cm²", "family": "thinner and thicker dipole layers between amorphous silica and largely crystalline hafnia", "design": {"dopant": "Ag", "codopant": null, "share": 50, "cations": 12}, "added_cations_1e14_per_cm2": {"Ag": 10.88}, "method": "Learned potentials made this structure. NEP89 quenched the two films, and PET-MAD relaxed them, and then, with every mass set to 25 u, melted the middle of the stack at 5000 K, held it at 3200 K for 4.5 ps, cooled it to 1400 K in 9 ps and then to 100 K, and relaxed it. r²SCAN at 500 eV (PAW, Γ point, dipole correction) then relaxed it for up to 12 steps, towards 0.12 eV/Å. Atoms tagged 0 stayed where the potentials put them, and those tagged 2 moved as one body. The undoped stacks' and crystalline oxides' values were calculated beforehand in the DFT code, with the same PAW files. A threshold shift is the vacuum step of a blank, which is the same stack with a layer of HfO₂, less this stack's. The blank's layer has as many cations as this one. What HSE06 adds to the blank is taken from a blank with eight. No cell was tested for whether bonds still join the silica to the hafnia.", "check_against_measurements": "At this dose the method failed its check. With La, Al and Y, mean shifts from the blank were 0.37 V off, where predicting no shift gives 0.29, though the three came out in the measured order. From the stack with no layer, which wasn't the check's zero, they were 0.20 V off. The measured values were interpolated or scaled from other doses, and the other elements and quantities are unchecked at this one. No measured shift was compared for Ag.", "limits": "There is no silicon channel, gate metal or fixed charge, and the layer was put at the interface by hand. The potentials have no explicit long-range electrostatics. PET-MAD's energies favour large dipoles more than r²SCAN's do, so it probably exaggerates differences between layers. The slab's free faces can set its gap. The melt's height is fixed by an assumed volume for each oxide, which the added thickness mostly repeats.", "note": "This is one small glass. Its step scatters from glass to glass by 0.6 to 1.2 V, depending on the layer, so only the mean of many is a prediction. A state's shares are as the DFT code divides it among the atoms, and another division would give other shares.", "zero_of_the_shifts": "The blank only adds HfO₂ to HfO₂, which should shift nothing, yet its vacuum step lies 0.41 ± 0.05 V from that of the stack with no layer, for an unknown cause. So the zero of these shifts is unsure by about that much, and those from the blank were mostly more negative than the measured ones.", "threshold_shift_of_all_cells_V": {"mean": -1.134, "standard_error": 0.082, "cells": 111, "mean_from_the_stack_with_no_layer": -0.73}, "r2SCAN": {"vacuum_step_hafnia_less_silica_eV": -0.948, "slab_gap_eV": 1.051, "highest_filled_state_shares": {"O": 0.42, "Si": 0.02, "Hf": 0.01, "Ag": 0.56}, "lowest_empty_state_shares": {"O": 0.32, "Si": 0.02, "Hf": 0.02, "Ag": 0.65}, "threshold_shift_V": -0.082, "largest_force_left_eV_per_angstrom": 0.188, "dopants": {"Ag": {"effective_coordination_number": 2.62, "oxygen_bond_angstrom": 2.279, "share_of_its_oxygens_on_Si": 0.67, "share_of_its_oxygens_on_Hf": 0.56}}, "Si_O_Si_bridges": 41, "oxygens_on_one_Si": 14, "O_O_bonds": 0}, "structure_from_the_learned_potentials": {"cell_angstrom": [10.5, 10.5, 30.0], "elements": "O Si O Si O O Si Si O Si O Si O O O O Si O O O O Si Si O O O Si O O O O O Si O O O O Si O O O O Si O O Si Si Si O O O Si O O Si O O O O O O Si Si O O O O O Si Si Si Si O Hf O O Hf O O O Hf Hf O O O Hf O Hf O Hf O O Hf O O O O Hf O O O O O Hf Hf O O Hf Hf O O Hf Hf O Hf O O Hf O O O O O O O O Hf O Hf O Hf O O O O O O Hf O O O Hf Hf Hf O Ag Ag Ag Ag O Ag O Ag O Ag O O Ag Ag Ag Ag Ag", "tags": "001110000111110001010111100110010101011101101011111100110110000000000011112222222112121111212222121111112121222222222121111222211122121211112111111111111111111111", "positions_angstrom": [[10.264, 2.8, 5.648], [2.263, 7.018, 7.192], [3.026, 9.175, 10.305], [8.502, 5.684, 15.68], [5.52, 0.832, 13.185], [3.798, 2.827, 8.437], [10.419, 5.594, 7.688], [8.931, 3.667, 6.157], [3.517, 6.931, 6.189], [0.827, 2.042, 16.009], [4.815, 1.378, 10.4], [3.662, 2.415, 9.994], [7.531, 3.662, 11.39], [6.402, 9.939, 11.081], [2.628, 7.058, 8.773], [5.298, 7.05, 8.013], [6.586, 6.3, 8.605], [0.746, 2.834, 17.414], [7.691, 7.498, 8.67], [8.444, 6.09, 10.781], [1.378, 5.684, 7.009], [2.495, 10.08, 17.091], [6.793, 0.063, 12.563], [9.467, 2.452, 10.219], [0.813, 10.106, 11.294], [4.754, 1.205, 6.496], [3.985, 2.627, 6.833], [7.223, 1.535, 9.72], [1.809, 0.73, 16.149], [5.816, 10.239, 8.466], [1.142, 0.468, 6.278], [10.276, 8.444, 13.09], [9.658, 3.0, 8.718], [7.995, 1.203, 12.219], [2.437, 2.69, 6.284], [3.836, 3.792, 10.864], [10.167, 6.987, 8.464], [7.084, 5.19, 11.19], [5.836, 5.372, 12.252], [8.117, 4.392, 16.575], [7.506, 3.908, 5.37], [1.264, 7.465, 11.077], [6.025, 0.46, 9.884], [3.308, 9.922, 7.588], [1.975, 10.265, 18.656], [5.055, 7.336, 6.426], [0.205, 8.614, 11.566], [8.99, 7.233, 9.634], [6.158, 5.515, 9.913], [7.406, 9.447, 13.529], [9.417, 8.467, 10.557], [4.203, 5.132, 11.82], [1.452, 8.335, 6.684], [1.031, 9.946, 8.685], [2.706, 7.548, 10.313], [2.356, 1.41, 10.164], [5.306, 8.948, 6.202], [3.694, 6.521, 11.101], [8.129, 5.342, 14.115], [5.923, 6.235, 5.56], [10.247, 4.506, 8.87], [1.723, 9.815, 7.263], [6.281, 4.722, 6.132], [6.855, 5.044, 7.621], [4.933, 3.802, 6.204], [8.547, 2.899, 7.539], [9.44, 5.187, 6.467], [0.447, 2.175, 8.133], [0.943, 2.064, 6.563], [4.836, 10.209, 7.161], [1.862, 10.354, 10.077], [8.046, 2.199, 10.94], [0.665, 5.121, 20.914], [2.554, 6.371, 20.437], [0.646, 6.38, 24.566], [0.641, 8.822, 24.628], [9.396, 2.434, 24.205], [2.392, 6.43, 22.607], [4.142, 6.379, 24.564], [2.393, 1.182, 22.623], [2.392, 7.676, 24.196], [8.002, 7.772, 18.031], [6.429, 7.752, 19.088], [9.392, 9.154, 22.814], [5.969, 4.943, 18.832], [5.895, 2.434, 24.205], [7.673, 0.158, 20.975], [6.014, 1.134, 20.572], [8.978, 8.201, 19.945], [1.09, 3.581, 19.26], [5.89, 6.434, 22.607], [0.678, 2.244, 20.751], [0.645, 5.017, 23.089], [2.393, 3.9, 22.808], [7.644, 8.822, 24.63], [0.643, 3.579, 24.624], [7.516, 6.924, 16.228], [9.393, 7.678, 24.198], [7.279, 2.677, 20.313], [4.047, 7.491, 20.072], [8.791, 5.991, 18.568], [4.969, 2.812, 16.106], [5.149, 1.282, 18.836], [9.499, 6.314, 20.457], [4.143, 10.269, 23.106], [9.565, 0.665, 19.04], [9.396, 6.43, 22.611], [8.743, 0.565, 17.198], [7.644, 10.27, 23.108], [5.895, 3.905, 22.81], [7.644, 1.137, 24.582], [2.394, 2.432, 24.206], [0.643, 10.269, 23.106], [9.397, 3.9, 22.806], [7.646, 5.016, 23.087], [0.646, 1.135, 24.582], [4.141, 8.82, 24.626], [0.119, 9.249, 19.345], [4.144, 1.134, 24.581], [7.046, 10.158, 16.716], [4.114, 5.114, 21.017], [4.157, 0.217, 21.038], [1.189, 2.968, 14.751], [5.894, 9.158, 22.818], [7.647, 3.579, 24.62], [5.894, 1.186, 22.623], [5.892, 7.676, 24.196], [2.292, 5.226, 18.728], [5.643, 1.216, 17.023], [2.087, 8.577, 16.657], [4.143, 5.016, 23.089], [2.392, 9.155, 22.815], [7.672, 5.518, 20.956], [9.394, 1.181, 22.625], [0.713, 10.202, 20.995], [7.641, 6.382, 24.56], [2.78, 2.535, 19.406], [2.36, 0.951, 20.438], [0.9, 7.476, 19.833], [10.04, 6.204, 15.748], [4.142, 3.577, 24.622], [9.162, 1.819, 20.607], [7.711, 4.017, 18.509], [5.718, 6.299, 20.309], [4.092, 10.265, 16.788], [9.627, 10.376, 14.069], [6.108, 8.348, 15.187], [8.064, 7.359, 13.272], [4.372, 10.467, 14.672], [3.577, 4.797, 13.245], [0.966, 5.879, 17.203], [9.516, 9.137, 17.526], [9.933, 4.015, 14.05], [9.841, 1.333, 15.726], [3.692, 7.003, 16.405], [7.48, 2.084, 17.632], [9.475, 3.561, 19.442], [4.509, 2.791, 13.823], [4.089, 4.328, 17.518], [5.497, 5.236, 15.09], [0.863, 8.184, 14.943], [2.509, 4.776, 15.178]]}, "structure_after_r2SCAN": {"cell_angstrom": [10.5, 10.5, 30.0], "elements": "O Si O Si O O Si Si O Si O Si O O O O Si O O O O Si Si O O O Si O O O O O Si O O O O Si O O O O Si O O Si Si Si O O O Si O O Si O O O O O O Si Si O O O O O Si Si Si Si O Hf O O Hf O O O Hf Hf O O O Hf O Hf O Hf O O Hf O O O O Hf O O O O O Hf Hf O O Hf Hf O O Hf Hf O Hf O O Hf O O O O O O O O Hf O Hf O Hf O O O O O O Hf O O O Hf Hf Hf O Ag Ag Ag Ag O Ag O Ag O Ag O O Ag Ag Ag Ag Ag", "tags": "001110000111110001010111100110010101011101101011111100110110000000000011112222222112121111212222121111112121222222222121111222211122121211112111111111111111111111", "positions_angstrom": [[10.264, 2.8, 5.648], [2.263, 7.018, 7.192], [3.03, 9.184, 10.308], [8.425, 5.761, 15.436], [5.531, 0.908, 13.246], [3.798, 2.827, 8.437], [10.419, 5.594, 7.688], [8.931, 3.667, 6.157], [3.517, 6.931, 6.189], [0.904, 2.013, 15.821], [4.817, 1.408, 10.399], [3.652, 2.43, 9.993], [7.511, 3.679, 11.353], [6.367, 9.981, 11.109], [2.628, 7.058, 8.773], [5.298, 7.05, 8.013], [6.586, 6.3, 8.605], [0.779, 2.754, 17.25], [7.691, 7.498, 8.67], [8.454, 6.102, 10.78], [1.378, 5.684, 7.009], [2.528, 10.028, 16.935], [6.776, 0.136, 12.572], [9.467, 2.454, 10.219], [0.818, 10.094, 11.301], [4.754, 1.205, 6.496], [3.985, 2.627, 6.833], [7.224, 1.538, 9.706], [1.894, 0.686, 15.945], [5.816, 10.239, 8.466], [1.142, 0.468, 6.278], [10.254, 8.379, 13.042], [9.658, 3.0, 8.718], [7.982, 1.247, 12.212], [2.437, 2.69, 6.284], [3.81, 3.817, 10.858], [10.167, 6.987, 8.464], [7.085, 5.215, 11.215], [5.813, 5.368, 12.261], [7.909, 4.469, 16.289], [7.506, 3.908, 5.37], [1.258, 7.459, 11.043], [6.019, 0.476, 9.88], [3.308, 9.922, 7.588], [1.961, 10.279, 18.469], [5.055, 7.336, 6.426], [0.197, 8.599, 11.53], [8.988, 7.232, 9.625], [6.166, 5.546, 9.93], [7.408, 9.538, 13.545], [9.413, 8.488, 10.521], [4.194, 5.155, 11.821], [1.452, 8.335, 6.684], [1.031, 9.946, 8.685], [2.709, 7.557, 10.305], [2.357, 1.409, 10.165], [5.306, 8.948, 6.202], [3.7, 6.553, 11.113], [8.229, 5.413, 13.85], [5.923, 6.235, 5.56], [10.247, 4.506, 8.87], [1.723, 9.815, 7.263], [6.281, 4.722, 6.132], [6.855, 5.044, 7.621], [4.933, 3.802, 6.204], [8.547, 2.899, 7.539], [9.44, 5.187, 6.467], [0.447, 2.175, 8.133], [0.943, 2.064, 6.563], [4.836, 10.209, 7.161], [1.858, 10.355, 10.076], [8.035, 2.222, 10.922], [0.583, 5.139, 20.674], [2.456, 6.358, 20.224], [0.575, 6.417, 24.355], [0.57, 8.859, 24.417], [9.324, 2.471, 23.994], [2.32, 6.466, 22.396], [4.07, 6.416, 24.354], [2.322, 1.219, 22.412], [2.32, 7.712, 23.986], [7.929, 7.899, 17.775], [6.386, 7.746, 18.879], [9.321, 9.191, 22.604], [5.888, 4.918, 18.582], [5.823, 2.471, 23.994], [7.601, 0.197, 20.75], [5.944, 1.166, 20.369], [8.918, 8.25, 19.686], [0.993, 3.567, 19.082], [5.818, 6.47, 22.396], [0.584, 2.248, 20.556], [0.574, 5.054, 22.878], [2.321, 3.937, 22.597], [7.572, 8.859, 24.419], [0.572, 3.616, 24.413], [7.435, 6.995, 15.986], [9.321, 7.715, 23.987], [7.206, 2.698, 20.066], [3.918, 7.338, 19.442], [8.701, 6.034, 18.332], [4.876, 2.722, 15.981], [5.099, 1.349, 18.618], [9.403, 6.37, 20.219], [4.072, 10.306, 22.895], [9.518, 0.67, 18.842], [9.324, 6.467, 22.4], [8.782, 0.563, 17.007], [7.573, 10.307, 22.897], [5.823, 3.942, 22.599], [7.573, 1.174, 24.372], [2.322, 2.469, 23.995], [0.572, 10.306, 22.895], [9.325, 3.937, 22.595], [7.575, 5.053, 22.876], [0.575, 1.172, 24.371], [4.07, 8.857, 24.415], [0.099, 9.265, 19.129], [4.073, 1.171, 24.37], [7.088, 10.004, 16.787], [4.049, 5.182, 20.813], [4.093, 0.217, 20.819], [1.322, 2.974, 14.612], [5.823, 9.195, 22.607], [7.575, 3.616, 24.409], [5.822, 1.223, 22.412], [5.821, 7.713, 23.986], [2.188, 5.194, 18.521], [5.647, 1.134, 16.847], [2.131, 8.51, 16.533], [4.071, 5.053, 22.878], [2.321, 9.192, 22.604], [7.595, 5.532, 20.72], [9.323, 1.218, 22.414], [0.656, 10.217, 20.787], [7.57, 6.419, 24.35], [2.74, 2.588, 19.295], [2.299, 0.969, 20.262], [0.835, 7.494, 19.652], [9.961, 6.257, 15.623], [4.071, 3.614, 24.411], [9.077, 1.829, 20.4], [7.654, 4.035, 18.256], [5.666, 6.266, 20.034], [4.14, 10.175, 16.668], [9.697, 10.346, 13.949], [5.995, 8.528, 15.108], [7.953, 7.474, 13.117], [4.044, 10.435, 14.431], [3.525, 4.826, 13.238], [0.833, 5.91, 17.075], [9.6, 9.15, 17.288], [10.139, 4.171, 13.902], [9.91, 1.325, 15.536], [3.824, 6.977, 17.132], [7.476, 2.084, 17.345], [9.399, 3.549, 19.176], [4.35, 2.748, 13.52], [3.82, 4.004, 17.45], [5.64, 4.744, 15.222], [0.936, 8.159, 14.815], [2.459, 5.018, 15.107]]}, "run_times": ["melt and quench of 2 cells with the learned potential PET-MAD, 64 runs (162 atoms): 2,714 to 6,648 s each on 4 vCPUs (AMD EPYC, Intel Xeon).", "r²SCAN relaxation, 126 runs (162 atoms): 126 to 1,139 s each on 16 vCPUs (AMD EPYC, Intel Xeon).", "HSE06 single point, 3 runs (162 atoms): 479 to 527 s each on 16 vCPUs (AMD EPYC)."]}